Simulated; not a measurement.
{"formula": "MgS", "space_group": "Fm-3m", "property": "relaxed structure and ground state", "method": {"name": "PBE", "program": "VASP 6.6.1", "in_general": "The crystal is relaxed with density functional theory in VASP, a plane-wave PAW code, using PBE, a GGA functional, with spin. DFT starts from a learned potential's guess (PET-MAD or PET-OMat) where that lies near the starting structure, and from the starting structure too where the guess goes far. A few collinear magnetic orders are tried wherever a moment survives, and the relaxation keeps the starting symmetry unless such an order lowers it. All this is at 0 K, for perfectly ordered crystals, without zero-point energy, spin–orbit coupling, a Hubbard U or long-range dispersion forces. VASP gives the energies, forces and stresses, and our own optimiser moves the atoms and the cell, with the stress corrected for the finite cutoff."}, "values": {"volume_Å3_per_atom": 17.91, "density_g_per_cm3": 2.61, "formation_energy_eV_per_atom": -1.436, "band_gap_eV": 2.74, "least_direct_gap_eV": 3.58, "magnetic_order": "none"}, "structure": {"cell": {"a": 5.232}, "sites": [["Mg", "4a", 0, 0, 0], ["S", "4b", 0.5, 0.5, 0.5]], "relaxed_in": "PBE", "starting_structure": "a measured one from the Crystallography Open Database", "before_relaxation": {"space_group": "Fm-3m", "cell": {"a": 5.203}, "sites": [["Mg", "4a", 0, 0, 0], ["S", "4b", 0.5, 0.5, 0.5]]}}, "measured": ["Measured at an unlisted temperature: a = 5.203 Å (Wyckoff, Crystal Structures, volume 1, 1963; COD 9008672). The relaxed volume is 1.7% larger."], "notes_on_the_results": {"notes": ["Relaxed MgS: space group Fm-3m, 2 atoms in the primitive cell, 17.91 Å³ per atom, 2.61 g/cm³", "Neighbours: Mg has 6 S at 2.62 Å [MgS₆ octahedron]. S has 6 Mg at 2.62 Å. The shortest Mg–Mg distance is 3.70 Å.", "Formation energy: −1.436 eV per atom, from hcp Mg (space group P6_3/mmc) and orthorhombic S₈ (space group Fddd).", "Magnetism: no moments survive from a start with parallel spins.", "Band gap (PBE): 2.74 eV, indirect, from Γ to X. The least direct gap is 3.58 eV, at Γ."]}, "run_times": {"this_calculation": ["VASP, PBE single point, 2 runs (2 atoms): 5 s (5×5×5 k-mesh, spin-polarised, light settings) and 5 s (8×8×8 k-mesh) on 16 vCPUs (AMD EPYC).", "The learned potential PET-OMat, finite-difference Hessian to precondition DFT's relaxation (2 atoms): 9 s on 4 vCPUs (AMD EPYC).", "VASP, PBE relaxation (2 atoms, 5×5×5 k-mesh, 2 steps): 7 s on 16 vCPUs (AMD EPYC).", "VASP, PBE single point with band energies (2 atoms, 6×6×6 k-mesh, bands at 119 k-points): 10 s on 16 vCPUs (AMD EPYC).", "Together these used 7.8 vCPU-minutes."]}}